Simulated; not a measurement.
{"formula": "CaHgPb", "space_group": "P6_3/mmc", "property": "band gap", "method": {"name": "HSE06, without phonons or spin–orbit coupling", "program": "dft", "known_error": "In our tests HSE06 closed several narrow gaps, of up to 0.3 eV, and an optical one of 0.75 eV. A zero can also be false where the real crystal has a lower symmetry."}, "notes": ["The remaining notes are on the crystal's structure and ground state.", "A real form can lie above another if it is made at high pressure or temperature. DFT can also misrank two forms, as r²SCAN puts rutile above anatase, and hcp Co above bcc."], "caution": "The crystal's structure or ground state is in some doubt; see the notes after the results.", "structure": {"cell": {"a": 4.974, "c": 7.978}, "sites": [["Ca", "2a", 0, 0, 0], ["Hg", "2c", "1/3", "2/3", 0.25], ["Pb", "2d", "1/3", "2/3", 0.75]], "relaxed_in": "r²SCAN", "starting_structure": "a calculated one from the Materials Project"}, "values": {"band_gap_eV": 0.0, "band_gap_with_spin_orbit_eV": null}, "ground_state": {"method": "r²SCAN", "program": "dft", "energy_above_hull_meV_per_atom": 96, "band_gap_eV": 0.0, "band_gap_with_spin_orbit_eV": 0.0, "magnetic_order": "none"}, "notes_on_the_results": {"notes": ["HSE06 with spin–orbit coupling wasn't run, since so plain a metal would have no gap with it either.", "The remaining notes are on the crystal's structure and ground state.", "The crystal lies 96 meV per atom above another structure of this formula, one built by analogy with a form of CaHgSn, in space group P6_3mc."]}, "run_times": {"this_property": ["HSE06 single point with band energies (6 atoms, 144 k-points, bands at 3 k-points): 56 s on 16 vCPUs (AMD EPYC)."]}}